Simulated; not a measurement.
{"material": "amorphous SiO₂/largely crystalline HfO₂ with an oxide layer of 50% U and 50% Zr", "family": "dipole layers between amorphous silica and largely crystalline hafnia", "design": {"dopant": "U", "codopant": "Zr", "share": 50}, "added_cations_1e14_per_cm2": {"U": 3.63, "Zr": 3.63}, "method": "Learned potentials made this structure. NEP89 quenched the two films, and PET-MAD relaxed them, and then, with every mass set to 25 u, melted the middle of the stack at 5000 K, held it at 3200 K for 4.5 ps, cooled it to 1400 K in 9 ps and then to 100 K, and relaxed it. r²SCAN at 500 eV (PAW, Γ point, dipole correction) then relaxed it for up to 12 steps, towards 0.12 eV/Å. Atoms tagged 0 stayed where the potentials put them, and those tagged 2 moved as one body. The undoped stacks' and crystalline oxides' values were calculated beforehand in the DFT code, with the same PAW files. A threshold shift is the vacuum step of a blank, which is the same stack with a layer of HfO₂, less this stack's.", "check_against_measurements": "This method missed its check: for six elements, differences between mean shifts were 0.32 V off, where 0.25 was allowed and predicting no change gives 0.44. That supports a large change's direction, and not its size. The other quantities are unchecked. No measured shift was compared for U. No measured shift was compared for Zr.", "limits": "There is no silicon channel, gate metal or fixed charge, and the layer was put at the interface by hand. The potentials have no explicit long-range electrostatics. PET-MAD's energies favour large dipoles more than r²SCAN's do, so it probably exaggerates differences between layers. The slab's free faces can set its gap. The melt's height is fixed by an assumed volume for each oxide, which the added thickness mostly repeats.", "note": "This is one small glass. Its step scatters from glass to glass by 0.6 to 1.2 V, depending on the layer, so only the mean of many is a prediction. A state's shares are as the DFT code divides it among the atoms, and another division would give other shares.", "zero_of_the_shifts": "The blank only adds HfO₂ to HfO₂, which should shift nothing, yet its vacuum step lies 0.26 ± 0.05 V from that of the stack with no layer, for an unknown cause. So the zero of these shifts is unsure by about that much, and those from the blank were mostly more negative than the measured ones. This layer's mean shift is negative from the blank and positive from the stack with no layer, so the calculation doesn't show which way it moves a threshold.", "threshold_shift_of_all_cells_V": {"mean": -0.184, "standard_error": 0.067, "cells": 123, "mean_from_the_stack_with_no_layer": 0.084}, "r2SCAN": {"vacuum_step_hafnia_less_silica_eV": -0.492, "slab_gap_eV": 1.576, "highest_filled_state_shares": {"O": 0.94, "Si": 0.0, "Hf": 0.04, "Zr": 0.01, "U": 0.01}, "lowest_empty_state_shares": {"O": 0.1, "Si": 0.0, "Hf": 0.0, "Zr": 0.0, "U": 0.9}, "threshold_shift_V": -1.097, "largest_force_left_eV_per_angstrom": 0.107, "dopants": {"U": {"effective_coordination_number": 3.77, "oxygen_bond_angstrom": 1.966, "share_of_its_oxygens_on_Si": 0.0, "share_of_its_oxygens_on_Hf": 0.4}, "Zr": {"effective_coordination_number": 5.21, "oxygen_bond_angstrom": 2.079, "share_of_its_oxygens_on_Si": 0.12, "share_of_its_oxygens_on_Hf": 0.53}}, "Si_O_Si_bridges": 46, "oxygens_on_one_Si": 4, "O_O_bonds": 0}, "structure_from_the_learned_potentials": {"cell_angstrom": [10.5, 10.5, 30.0], "elements": "O Si O O Si O O O O O O O Si Si O O Si Si O O Si O O O O O O Si Si O Si Si O Si Si Si O Si O O O Si Si O O O O O Si Si O O Si Si O O O O O O Si O O O O Si O O O O Si O O O O Hf O O Hf O O O O O O O Hf O O O O O O Hf O O O O Hf O O O Hf Hf O O Hf Hf O O O O O O O O Hf O Hf O Hf Hf O Hf O Hf O Hf O Hf Hf O Hf O O Hf O Hf Hf O O Hf O Hf Zr O O U O O O O Zr O U O U O O U O O O O Zr O O Zr O O O O", "tags": "1110101000100111000001001001111110110001010111110001001000010100101100101222221122111122212121221122121111222111111212221222212121112121222112111111111111111111111111111111", "positions_angstrom": [[2.257, 5.483, 10.255], [2.815, 6.571, 11.343], [10.238, 1.805, 10.884], [10.174, 3.996, 5.287], [6.079, 1.893, 11.778], [6.128, 1.006, 5.764], [5.701, 1.695, 10.224], [4.032, 7.667, 8.388], [0.287, 7.834, 7.602], [8.171, 8.088, 7.952], [5.375, 0.588, 12.455], [9.475, 1.37, 5.678], [5.433, 10.312, 6.659], [2.887, 4.149, 9.517], [9.949, 8.638, 9.924], [8.896, 10.319, 11.679], [9.619, 8.668, 8.352], [2.504, 10.096, 6.92], [2.319, 4.42, 5.665], [2.261, 8.677, 6.118], [0.765, 8.012, 6.058], [6.93, 7.091, 10.038], [1.303, 0.606, 6.547], [10.314, 9.224, 5.447], [8.514, 7.945, 12.023], [5.412, 8.695, 6.341], [7.575, 3.194, 5.588], [1.982, 8.669, 13.146], [4.771, 9.669, 11.894], [4.166, 3.755, 10.414], [6.98, 7.389, 11.635], [8.759, 1.242, 10.975], [10.037, 4.189, 9.923], [4.936, 7.294, 7.084], [4.308, 4.275, 11.927], [0.486, 3.24, 10.838], [6.409, 2.52, 7.891], [6.594, 1.3, 8.952], [6.242, 6.45, 7.531], [1.782, 3.01, 9.842], [8.523, 5.543, 8.51], [9.693, 8.963, 11.474], [10.264, 0.127, 6.331], [8.095, 1.104, 9.5], [8.445, 4.13, 13.648], [3.358, 9.422, 12.65], [7.048, 6.03, 12.489], [5.881, 8.483, 12.115], [9.132, 2.937, 5.995], [0.816, 5.0, 5.919], [6.099, 10.469, 8.142], [2.659, 7.944, 10.5], [6.217, 2.586, 6.266], [9.75, 4.507, 8.384], [4.281, 5.921, 11.766], [9.269, 3.171, 7.599], [0.504, 5.069, 7.517], [4.152, 6.164, 6.207], [0.719, 6.55, 5.354], [4.494, 9.672, 10.285], [3.755, 4.588, 6.438], [0.65, 3.738, 12.356], [2.544, 9.824, 8.512], [3.454, 4.271, 8.002], [2.19, 7.049, 12.798], [7.463, 6.754, 8.524], [5.642, 3.386, 12.38], [7.682, 1.998, 11.925], [3.888, 0.28, 6.518], [4.923, 3.544, 5.939], [3.447, 8.804, 9.394], [9.679, 10.195, 7.794], [1.789, 9.136, 14.662], [2.757, 2.373, 22.693], [0.031, 2.365, 22.888], [4.161, 7.614, 23.184], [2.789, 0.616, 24.644], [8.041, 0.617, 24.645], [0.04, 3.924, 19.317], [0.545, 0.423, 17.169], [0.025, 5.861, 22.893], [8.035, 4.116, 24.659], [1.383, 0.555, 20.738], [1.788, 1.782, 14.797], [3.917, 9.262, 19.077], [9.774, 7.207, 17.171], [9.408, 4.112, 23.184], [2.785, 4.113, 24.654], [0.35, 0.61, 24.703], [3.912, 7.578, 21.036], [2.748, 5.859, 22.696], [5.1, 5.553, 14.731], [7.998, 5.859, 22.698], [7.691, 5.861, 20.68], [8.008, 2.375, 22.698], [0.031, 9.36, 22.885], [6.45, 9.168, 18.811], [0.366, 5.325, 14.64], [1.498, 2.364, 24.276], [8.038, 7.612, 24.649], [2.413, 4.551, 15.902], [5.596, 7.619, 24.713], [5.187, 7.605, 19.347], [0.109, 0.483, 19.123], [2.369, 6.967, 16.814], [9.19, 4.079, 20.935], [4.161, 4.116, 23.183], [6.75, 2.367, 24.28], [5.277, 9.364, 22.892], [3.918, 4.153, 20.989], [9.196, 2.145, 18.975], [7.629, 4.958, 16.389], [9.156, 7.626, 21.042], [1.454, 4.094, 20.809], [3.853, 0.547, 21.055], [0.346, 7.613, 24.708], [5.14, 4.19, 19.283], [5.601, 0.616, 24.706], [9.413, 7.61, 23.181], [5.594, 4.116, 24.712], [7.756, 9.46, 20.515], [4.167, 0.617, 23.18], [2.786, 7.612, 24.651], [6.745, 5.865, 24.284], [5.282, 2.368, 22.891], [7.848, 2.375, 20.569], [5.274, 5.867, 22.897], [2.525, 9.325, 20.601], [2.755, 9.363, 22.695], [2.475, 5.84, 20.568], [10.372, 7.636, 19.339], [9.071, 0.634, 21.064], [1.497, 9.36, 24.276], [3.845, 5.94, 19.004], [8.007, 9.363, 22.696], [2.656, 2.266, 20.565], [0.343, 4.111, 24.71], [9.418, 0.612, 23.178], [6.748, 9.364, 24.278], [1.002, 5.784, 18.915], [4.835, 4.256, 17.328], [1.494, 5.86, 24.28], [6.618, 7.671, 20.83], [1.99, 0.22, 15.941], [0.779, 5.828, 16.667], [7.038, 3.267, 18.525], [10.356, 6.173, 11.587], [6.716, 4.636, 14.282], [6.591, 2.956, 15.245], [10.076, 4.141, 17.345], [3.257, 3.882, 13.045], [8.531, 6.638, 14.608], [4.049, 5.863, 16.613], [1.264, 2.34, 19.036], [5.139, 0.414, 18.476], [3.737, 0.35, 16.953], [9.548, 6.079, 13.173], [5.669, 7.178, 17.125], [1.358, 7.517, 20.823], [8.1, 2.75, 17.003], [6.553, 1.044, 17.316], [0.528, 8.938, 12.376], [1.182, 9.193, 19.034], [4.218, 2.295, 19.15], [7.724, 6.57, 17.398], [6.618, 4.044, 20.834], [6.42, 5.895, 19.062], [1.707, 3.657, 14.239], [9.082, 1.993, 15.735], [6.618, 0.781, 20.205], [8.858, 6.032, 19.08], [9.156, 9.375, 19.101]]}, "structure_after_r2SCAN": {"cell_angstrom": [10.5, 10.5, 30.0], "elements": "O Si O O Si O O O O O O O Si Si O O Si Si O O Si O O O O O O Si Si O Si Si O Si Si Si O Si O O O Si Si O O O O O Si Si O O Si Si O O O O O O Si O O O O Si O O O O Si O O O O Hf O O Hf O O O O O O O Hf O O O O O O Hf O O O O Hf O O O Hf Hf O O Hf Hf O O O O O O O O Hf O Hf O Hf Hf O Hf O Hf O Hf O Hf Hf O Hf O O Hf O Hf Hf O O Hf O Hf Zr O O U O O O O Zr O U O U O O U O O O O Zr O O Zr O O O O", "tags": "1110101000100111000001001001111110110001010111110001001000010100101100101222221122111122212121221122121111222111111212221222212121112121222112111111111111111111111111111111", "positions_angstrom": [[2.238, 5.377, 10.24], [2.854, 6.465, 11.282], [10.238, 1.667, 10.638], [10.174, 3.996, 5.287], [6.114, 1.8, 11.769], [6.128, 1.006, 5.764], [5.701, 1.657, 10.225], [4.032, 7.667, 8.388], [0.287, 7.834, 7.602], [8.171, 8.088, 7.952], [5.417, 0.495, 12.446], [9.475, 1.37, 5.678], [5.433, 10.312, 6.659], [2.879, 4.06, 9.486], [9.945, 8.579, 9.925], [8.97, 10.262, 11.714], [9.619, 8.668, 8.352], [2.504, 10.096, 6.92], [2.319, 4.42, 5.665], [2.261, 8.677, 6.118], [0.765, 8.012, 6.058], [6.956, 7.04, 10.055], [1.303, 0.606, 6.547], [10.314, 9.224, 5.447], [8.552, 7.875, 12.049], [5.412, 8.695, 6.341], [7.575, 3.194, 5.588], [2.033, 8.49, 13.108], [4.802, 9.572, 11.901], [4.126, 3.624, 10.4], [7.019, 7.29, 11.66], [8.777, 1.14, 10.934], [10.07, 4.155, 9.912], [4.936, 7.294, 7.084], [4.33, 4.18, 11.891], [0.514, 3.077, 10.691], [6.409, 2.52, 7.891], [6.594, 1.3, 8.952], [6.242, 6.45, 7.531], [1.77, 2.905, 9.642], [8.523, 5.543, 8.51], [9.725, 8.888, 11.483], [10.264, 0.127, 6.331], [8.065, 0.981, 9.491], [8.59, 4.064, 13.586], [3.392, 9.303, 12.659], [7.133, 5.948, 12.539], [5.914, 8.391, 12.115], [9.132, 2.937, 5.995], [0.816, 5.0, 5.919], [6.099, 10.469, 8.142], [2.659, 7.86, 10.47], [6.217, 2.586, 6.266], [9.75, 4.507, 8.384], [4.33, 5.82, 11.676], [9.269, 3.171, 7.599], [0.504, 5.069, 7.517], [4.152, 6.164, 6.207], [0.719, 6.55, 5.354], [4.49, 9.616, 10.301], [3.755, 4.588, 6.438], [0.806, 3.355, 12.224], [2.544, 9.824, 8.512], [3.454, 4.271, 8.002], [2.246, 6.896, 12.741], [7.463, 6.754, 8.524], [5.683, 3.303, 12.334], [7.72, 1.921, 11.89], [3.888, 0.28, 6.518], [4.923, 3.544, 5.939], [3.431, 8.782, 9.397], [9.679, 10.195, 7.794], [1.828, 8.823, 14.649], [3.024, 1.762, 22.484], [0.298, 1.754, 22.679], [4.428, 7.003, 22.974], [3.056, 0.005, 24.435], [8.308, 0.006, 24.436], [0.287, 3.299, 19.123], [0.66, -0.041, 17.036], [0.292, 5.25, 22.684], [8.302, 3.504, 24.45], [1.647, -0.023, 20.588], [1.932, 1.422, 14.67], [4.158, 8.662, 18.854], [10.014, 6.72, 17.007], [9.675, 3.501, 22.975], [3.052, 3.502, 24.445], [0.617, -0.001, 24.494], [4.154, 6.976, 20.83], [3.016, 5.248, 22.487], [5.162, 5.176, 14.588], [8.265, 5.248, 22.489], [7.931, 5.256, 20.473], [8.275, 1.764, 22.489], [0.299, 8.748, 22.676], [6.696, 8.574, 18.625], [0.41, 5.036, 14.554], [1.766, 1.753, 24.067], [8.305, 7.001, 24.44], [2.521, 4.119, 15.762], [5.864, 7.008, 24.504], [5.427, 7.014, 19.172], [0.313, -0.1, 19.018], [2.548, 6.501, 16.752], [9.428, 3.497, 20.71], [4.428, 3.505, 22.974], [7.017, 1.756, 24.072], [5.545, 8.753, 22.683], [4.166, 3.556, 20.763], [9.426, 1.578, 18.774], [7.794, 4.391, 16.319], [9.406, 7.028, 20.852], [1.69, 3.485, 20.629], [4.139, -0.064, 20.789], [0.614, 7.002, 24.499], [5.38, 3.608, 19.037], [5.868, 0.005, 24.497], [9.68, 6.999, 22.972], [5.861, 3.504, 24.503], [7.998, 8.856, 20.33], [4.434, 0.006, 22.971], [3.053, 7.001, 24.442], [7.012, 5.254, 24.075], [5.549, 1.757, 22.682], [8.075, 1.801, 20.373], [5.541, 5.256, 22.688], [2.772, 8.732, 20.4], [3.022, 8.752, 22.486], [2.709, 5.235, 20.386], [10.607, 7.07, 19.174], [9.345, 0.039, 20.837], [1.765, 8.749, 24.067], [4.062, 5.347, 18.802], [8.274, 8.752, 22.487], [2.91, 1.682, 20.371], [0.611, 3.5, 24.501], [9.685, 0.001, 22.969], [7.015, 8.753, 24.069], [1.209, 5.178, 18.76], [5.032, 3.695, 17.083], [1.761, 5.248, 24.071], [6.868, 7.07, 20.638], [2.146, -0.106, 15.869], [0.983, 5.338, 16.588], [7.253, 2.655, 18.342], [10.318, 5.912, 11.884], [6.813, 4.301, 14.259], [6.848, 2.492, 14.956], [10.264, 3.561, 17.158], [3.304, 3.767, 13.011], [8.336, 6.445, 14.885], [4.193, 5.362, 16.515], [1.529, 1.739, 18.848], [5.37, -0.166, 18.344], [3.927, -0.11, 16.85], [9.494, 6.099, 13.432], [5.843, 6.632, 16.978], [1.609, 6.928, 20.625], [8.323, 2.203, 16.791], [6.749, 0.454, 17.118], [0.571, 8.787, 12.359], [1.405, 8.645, 18.863], [4.476, 1.712, 18.944], [7.933, 6.107, 17.2], [6.85, 3.445, 20.635], [6.639, 5.304, 18.868], [1.731, 3.288, 14.086], [9.298, 1.543, 15.466], [6.878, 0.18, 20.021], [9.061, 5.525, 18.856], [9.378, 8.778, 18.911]]}, "run_times": ["melt and quench of 2 cells with the learned potential PET-MAD, 64 runs (172 atoms): 4,223 to 6,069 s each on 4 vCPUs (AMD EPYC).", "r²SCAN relaxation, 127 runs (172 atoms): 439 to 5,403 s each on 16 vCPUs (AMD EPYC, Intel Xeon).", "HSE06 single point, 4 runs (172 atoms): 706 to 1,193 s each on 16 vCPUs (AMD EPYC, Intel Xeon)."]}